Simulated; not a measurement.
{"formula": "Y4RhPd2", "space_group": "R-3m", "property": "optical response and colour of a metal", "method": {"name": "r²SCAN", "program": "dft", "known_error": "In our tests on 21 metals, its reflectance near 633 nm missed the measured one by 4 percentage points in the median, but by 19 to 28 in copper, TiN and AuAl₂, and in an earlier test by 38 in VN."}, "notes": ["The spectrum is that of independent particles, without local fields or spin–orbit coupling. The free electrons' damping isn't calculated, but taken as 0.1 eV. The transitions between bands are smeared by 0.1 eV, and their lifetimes, which would smooth peaks and dips, are left out.", "A reflectance is a flat surface's at normal incidence, and the colour is that of its mirror reflection in daylight. They and ε are means over polarisations. The film is free-standing and has that mean ε, and the sunlight is AM1.5G. The sphere is far smaller than the wavelength, and a value for a range is a mean over photon energy.", "The lowest plasmon is taken as the first energy at which ε₁ rises through zero with an ε₂ under 2, or under 5 if that zero is sharp. The strongest peak of energy loss can lie far higher. Over 8 eV ε₁ often grazes zero, so the plasmon can be many eV wide, and another zero could have counted. Its energy hasn't been tested against measurement."], "values": {"unscreened_plasma_energy_of_free_electrons_eV": 3.83, "least_unscreened_plasma_energy_over_polarisations_eV": 3.6, "polarisation_of_plasmon_and_onset": "none, as they are those of the mean ε", "lowest_plasmon_eV": 11.33, "interband_onset_eV": null, "reflectance_percent": {"450 nm": 39, "550 nm": 45, "633 nm": 53, "650 nm": 54}, "permittivity_at_633_nm": {"ε1": -3.8, "ε2": 12}, "interband_ε2": {"0.5 eV": 60, "0.75 eV": 57, "1 eV": 34, "1.25 eV": 19, "1.5 eV": 14, "2 eV": 11, "3 eV": 6.9, "5 eV": 9.7}, "plasmonic_quality_−ε1/ε2_at_633_nm": 0.33, "colour_CIELAB": {"L*": 74, "a*": 3, "b*": 7, "C*": 8}, "sunlight_absorbed_by_an_opaque_piece_percent": 43, "daylight_through_a_10_nm_film_percent": 41, "width_of_hyperbolic_range_eV": 0.0, "absorption_of_a_small_sphere_in_water_um2_per_um3": {"400 to 700 nm": 27, "700 to 1350 nm": 7.3}, "mean_interband_ε2_from_800_to_2500_nm": 36}, "structure": {"cell": {"a": 4.867, "c": 24.181}, "sites": [["Y", "6c", 0, 0, 0.1233], ["Y", "6c", 0, 0, 0.3739], ["Rh", "3a", 0, 0, 0], ["Pd", "6c", 0, 0, 0.2502]], "relaxed_in": "r²SCAN", "starting_structure": "a calculated one from the Alexandria database"}, "ground_state": {"method": "r²SCAN", "program": "dft", "energy_above_hull_meV_per_atom": 70, "magnetic_order": "none"}, "notes_on_the_results": {"notes": ["The free electrons' plasma energy is 3.83 eV (3.9 across c and 3.6 along c). The mean ε₁ first rises through zero at 2.85 eV, but with an ε₂ of 7.2 that is too damped to count as a plasmon. The lowest zero that is sharp, or has little loss, is the plasmon at 11.33 eV.", "Up to 8 eV, the mean ε₂ of the transitions between bands has local peaks of 11 at 4.8 eV and 8.0 at 6.4 eV. It is already over 1 at 0.3 eV, the lowest energy that is looked at, so no onset is given. A clear window, in which it stays under 1 just above the plasmon, is looked for only where the plasmon lies under 5 eV.", "At 633 nm, depending on the polarisation, it reflects 54% across c and 51% along c, a contrast of 3 points.", "Between 0.5 and 5 eV, a small sphere of it in water absorbs with its most prominent peak at 3.40 eV, where its cross-section for each volume is 35 μm² per μm³ and ε is 1.1 + 6.8i for the polarisation that absorbs most. By 5 eV that cross-section has risen further, to 52. The sphere's plasmon needs ε₁ near −3.5 and a small ε₂.", "From 5.87 eV to 5.99 eV, ε₁ is negative for one polarisation and positive for another, and that is the widest of several such stretches. But to count as hyperbolic it has to be larger in size than ε₂ in both, and no such range is 0.05 eV wide. Within that stretch it comes nearest at 5.92 eV, where ε is 0.11 + 6.6i across c and −0.50 + 5.6i along c."]}, "run_times": {"this_property": ["r²SCAN single point with independent-particle optics (7 atoms, 392 k-points, 132 bands, k·p interpolation between the k-points): 2.8 min on 4 vCPUs (Intel Xeon)."]}}